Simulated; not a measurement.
{"formula": "Sr5Ga2", "space_group": "Ibam", "property": "Bader charges", "method": {"name": "r²SCAN, with Bader's analysis of the density", "program": "our DFT code", "known_error": "In our tests on over 100 crystals, our DFT code's and VASP's mean charges of an element differed by 0.01 e in the median, and by about 0.3 e at most, in perchlorates, where our DFT code's match a calculation with all the electrons."}, "notes": ["Sites are numbered by element in the order of the structure's list, and are given only where an element's atoms differ by 0.05 e or more.", "A Bader charge is not an oxidation state: in a salt it's usually smaller, and in an alloy it also counts how the atoms share the space.", "Our own script averages the atoms' charges, and gives any maximum of the density on a bond between two like atoms of a non-metal or metalloid to those atoms.", "Electrons between the atoms, as in an electride, count as an atom's unless the density has a maximum there."], "caution": "The crystal's structure or ground state is in some doubt; see the notes after the results.", "structure": {"cell": {"a": 8.053, "b": 16.908, "c": 7.634}, "sites": [["Sr", "4a", 0, 0, 0.25], ["Sr", "8g", 0, 0.2286, 0.25], ["Sr", "8j", 0.138, 0.4169, 0], ["Ga", "8j", 0.246, 0.1203, 0]], "relaxed_in": "r²SCAN", "starting_structure": "a guess, made by putting other elements into another crystal's structure, and relaxing or resizing it with learned potentials"}, "values": {"mean_charges_e": {"Sr": 1.11, "Ga": -2.78}, "charges_of_unlike_sites_e": {"Sr1": 1.11, "Sr2": 1.14, "Sr3": 1.09}, "mean_basin_volumes_Å3": {"Sr": 26.4, "Ga": 64.0}}, "ground_state": {"method": "r²SCAN", "program": "our DFT code", "energy_above_hull_meV_per_atom": 40, "magnetic_order": "none"}, "notes_on_the_results": {"notes": ["The remaining notes are on the crystal's structure and ground state.", "Another structure of this formula, one from Alexandria in space group C2/c, lies 28 meV per atom below the crystal.", "The ground state's bands, in r²SCAN, touch or overlap only slightly, and that functional can close a real gap."]}, "run_times": {"this_property": ["Our DFT code, r²SCAN single point with Bader charges (14 atoms, 200 k-points): 35 s on 16 vCPUs (Intel Xeon)."]}}